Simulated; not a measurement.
{"reaction": "Pt(iPrCp)2 → Pt(iPrCp) + iPrCp", "what": "Loss of iPrCp from bis(isopropylcyclopentadienyl)platinum as a radical, in the gas", "ligands": {"iPrCp": "isopropylcyclopentadienyl"}, "about": "Each species is calculated as one uncharged molecule in vacuum, in its lowest form found, whatever its form in a real solid, liquid or vapour. Molecules are chosen to fill series, and some have never been made.", "series": ["Loss of iPrCp from M(iPrCp)2 as a radical, in the gas", "Loss of X from PtX2 as a radical, in the gas"], "method": {"program": "The DFT code, in Gaussian basis sets, with all electrons and scalar relativity (X2C).", "structures": "Shapes, conformers and spins were searched with the learned potential OrbMol-v2. The lowest few of each spin were then relaxed in PBE0-D3(BJ), which also gave the harmonic vibrations. That used x2c-TZVPPall on C and H, and the energies' basis on other atoms.", "energies": "Single points on those structures, each with a search for lower electronic states, in x2c-TZVPPall (quadruple zeta from K on) with added diffuse functions, and with no counterpoise correction. Open shells are unrestricted, and so is a singlet where that lowers it. Each species has the spin that is lowest in ωB97M-V, which is the main method. ωB97M(2) is a double hybrid. Its second-order term can fail badly for a partly filled d shell, above all in the first row.", "CCSD(T)": "On restricted Hartree–Fock orbitals, in x2c-TZVPPall, plus MP2's change on going to x2c-QZVPPall with added diffuse functions. Hf to Hg instead have cc-pwCVTZ-PP and cc-pwCVQZ-PP, with core potentials. The valence is correlated, with any shells just under it, and the rest is frozen. It isn't extrapolated to a complete basis.", "thermal_terms": "An ideal gas at 1 bar, of rigid rotors with PBE0-D3(BJ)'s unscaled harmonic vibrations. The entropy of modes under about 100 cm⁻¹ is damped by Grimme's formula. Only one conformer counts, so entropies and free energies of floppy molecules are rough. All the methods share these terms, and the spin–orbit shift.", "charges_and_bond_orders": "Intrinsic charges and spin populations come from the DFT code's own form of intrinsic atomic orbitals, and bond orders are Wiberg–Mayer indices in similar orbitals.", "spin_orbit_coupling": "Its shift is that of self-consistent two-component PBE0, in a triple-zeta basis with spin–orbit core potentials on heavy atoms. A light degenerate radical has its first-order lowering instead, and a free F, Cl or Br atom has its hydride's shift plus that lowering (an atom's from the DFT code's built-in PBE atom)."}, "check_against_measurements": "This reaction counts as unchecked, as the check had too few cases like it. On 30 measured transition metals' bond enthalpies (nearly all to F, Cl or methyl, and none of them to Zr or Hf), ωB97M-V is off by a mean of 18 kJ/mol (4.8%), and passes the marks that were set beforehand.", "check_of_the_search": "Of 139 random reactions that were searched again, with 2.5 times the effort and other random starts, 0 of 263 species and 2 of 32 saddles came out over 4 kJ/mol lower. The largest fall in a barrier was 41 kJ/mol (13%). The reaction enthalpies moved by a mean of 0.1 kJ/mol (0.04%). That leaves out 1 whose repeat hadn't ended.", "products_less_reactants": {"enthalpy_at_298_K_kJ_per_mol": {"ωB97M-V": 343.1, "PBE0-D3(BJ)": 327.4, "r²SCAN-D4": 312.4, "ωB97M(2)": 377.7, "CCSD(T)": 350.4}, "agreement": "The 5 values agree on its sign. They span 65 kJ/mol, or 19% of ωB97M-V's.", "its_parts_kJ_per_mol": {"ωB97M-V electronic energy": 353.1, "spin–orbit shift": 2.2, "PBE0-D3(BJ) zero-point energy": -13.5, "heating to 298 K": 1.3}, "PBE0-D3(BJ)_entropy_at_298_K_J_per_mol_K": 234, "ωB97M-V_Gibbs_energy_at_1_bar_kJ_per_mol": {"298 K": 273, "500 K": 224, "700 K": 176}, "D3(BJ)_dispersion's_part_of_PBE0's_value_kJ_per_mol": 34.0}, "the_broken_bond_in_PBE0-D3(BJ)": {"ligand": "iPrCp", "binds": "by 3 of its 5 possible donor atoms", "distances_Å": {"Pt–C": [2.098, 2.214, 2.273, 2.769, 2.795]}, "sum_of_those_bonds'_orders": 1.16, "ligand's_intrinsic_charge_e": -0.3, "ligand's_Bader_charge_e": -0.13, "electronic_energy_to_part_the_unrelaxed_fragments_kJ_per_mol": 404, "their_relaxation_afterwards_kJ_per_mol": {"the rest": -32, "the ligand": -34}}, "ceilings_on_the_rate": {"method": "A rough ceiling, as no path was searched: the equilibrium constant, times the rate at which the two products would rejoin if every collision of hard spheres 5 Å across did so, and at most kT/h. A barrier to rejoining, a change of spin or the need to line up makes the real rate lower, perhaps by powers of ten. It's the forward rate alone, in the high-pressure limit, so a small molecule at a reactor's pressure can be far slower, and a surface far faster. The rates aren't checked against measurements, and an error of 10 kJ/mol changes one 8-fold at 300 °C. The methods share their entropies, whose error can be tenfold too, and isn't in the spread.", "200 °C": {"log10_of_the_rate_per_s": {"ωB97M-V": -15.9, "PBE0-D3(BJ)": -14.1, "r²SCAN-D4": -12.5, "ωB97M(2)": -19.7, "CCSD(T)": -16.7}, "spread_across_methods_in_powers_of_ten": 7.2, "in_ωB97M-V": {"set_by": "the products' parting", "ΔH_kJ_per_mol": 342, "log10_of_the_prefactor_of_exp(−ΔH/RT)_per_s": 21.9}}, "300 °C": {"log10_of_the_rate_per_s": {"ωB97M-V": -9.2, "PBE0-D3(BJ)": -7.8, "r²SCAN-D4": -6.4, "ωB97M(2)": -12.4, "CCSD(T)": -9.9}, "spread_across_methods_in_powers_of_ten": 6.0, "in_ωB97M-V": {"set_by": "the products' parting", "ΔH_kJ_per_mol": 341, "log10_of_the_prefactor_of_exp(−ΔH/RT)_per_s": 21.8}}, "400 °C": {"log10_of_the_rate_per_s": {"ωB97M-V": -4.6, "PBE0-D3(BJ)": -3.4, "r²SCAN-D4": -2.2, "ωB97M(2)": -7.3, "CCSD(T)": -5.2}, "spread_across_methods_in_powers_of_ten": 5.1, "in_ωB97M-V": {"set_by": "the products' parting", "ΔH_kJ_per_mol": 340, "log10_of_the_prefactor_of_exp(−ΔH/RT)_per_s": 21.7}}}, "species": [{"species": "Pt(iPrCp)2", "name": "bis(isopropylcyclopentadienyl)platinum", "formula": "C16H22Pt", "spin": "singlet", "spins_tried": ["singlet", "triplet"], "starts_relaxed": {"by the learned potential": 90, "by DFT, until clearly higher": 6}, "in_PBE0-D3(BJ)": {"bonds_to_the_centre": [{"ligand": "iPrCp", "count": 1, "binds": "by 3 of its 5 possible donor atoms", "distances_Å": {"Pt–C": [2.098, 2.214, 2.273, 2.769, 2.795]}, "sum_of_those_bonds'_orders": 1.16, "ligand's_intrinsic_charge_e": -0.3}, {"ligand": "iPrCp", "count": 1, "binds": "by 3 of its 5 possible donor atoms", "distances_Å": {"Pt–C": [2.116, 2.216, 2.233, 2.745, 2.758]}, "sum_of_those_bonds'_orders": 1.15, "ligand's_intrinsic_charge_e": -0.32}], "angles_degrees": {"iPrCp–Pt–iPrCp": [178]}, "centre's_charge_e": {"intrinsic": 0.62, "Bader": 0.28}, "dipole_moment_D": 0.42, "highest_filled_level_eV": -5.09, "orbital_gap_eV": 3.53, "zero_point_energy_kJ_per_mol": 881.5, "entropy_at_298_K_J_per_mol_K": 568, "strongest_harmonic_infrared_bands_[cm⁻¹,km/mol]": [[734, 80], [2999, 40], [3047, 88], [3125, 154], [3130, 35]], "atoms_Å": "Pt 0.000 0.000 0.000; C 1.481 -2.174 0.943; C 1.799 -0.761 1.161; C 3.167 -0.172 0.968; C 3.203 1.324 1.232; C 3.728 -0.485 -0.413; C 0.743 -0.212 1.951; C -0.334 -1.145 1.865; C 0.210 -2.401 1.363; H 2.127 -2.879 0.442; H 3.814 -0.662 1.709; H 2.528 1.846 0.549; H 4.212 1.713 1.082; H 2.903 1.566 2.253; H 4.753 -0.121 -0.503; H 3.733 -1.556 -0.620; H 3.119 -0.002 -1.179; H 0.752 0.720 2.495; H -1.279 -1.046 2.378; H -0.349 -3.319 1.258; C 0.351 1.199 -1.850; C -0.641 0.179 -2.009; C -0.593 -1.023 -2.910; C -1.511 -2.140 -2.436; C 0.821 -1.546 -3.108; C -1.738 0.645 -1.215; C -1.546 2.065 -0.939; C -0.287 2.400 -1.327; H 1.321 1.186 -2.323; H -0.963 -0.678 -3.885; H -2.546 -1.806 -2.340; H -1.182 -2.511 -1.463; H -1.495 -2.970 -3.145; H 1.226 -1.904 -2.159; H 0.822 -2.374 -3.819; H 1.492 -0.777 -3.495; H -2.680 0.128 -1.108; H -2.250 2.691 -0.411; H 0.211 3.345 -1.168"}}, {"species": "Pt(iPrCp)", "name": "(isopropylcyclopentadienyl)platinum", "formula": "C8H11Pt", "spin": "doublet", "⟨S²⟩_in_ωB97M-V": 0.783, "spins_tried": ["doublet", "quartet"], "starts_relaxed": {"by the learned potential": 66, "by DFT, until clearly higher": 6}, "in_PBE0-D3(BJ)": {"bonds_to_the_centre": [{"ligand": "iPrCp", "count": 1, "binds": "by 2 of its 5 possible donor atoms", "distances_Å": {"Pt–C": [2.057, 2.058, 2.886, 2.897, 3.284]}, "sum_of_those_bonds'_orders": 1.6, "ligand's_intrinsic_charge_e": -0.07}], "centre's_charge_e": {"intrinsic": 0.08, "Bader": -0.04}, "centre's_intrinsic_spin_population": 0.37, "dipole_moment_D": 0.81, "highest_filled_level_eV": -5.48, "orbital_gap_eV": 2.8, "zero_point_energy_kJ_per_mol": 437.0, "entropy_at_298_K_J_per_mol_K": 426, "strongest_harmonic_infrared_bands_[cm⁻¹,km/mol]": [[756, 37], [1514, 28], [3044, 61], [3122, 68], [3129, 38]], "atoms_Å": "Pt 0.000 0.000 0.000; C -3.107 -1.063 -0.060; C -2.224 -1.651 0.848; C -2.137 -3.098 1.199; C -0.748 -3.661 0.911; C -2.520 -3.330 2.661; C -1.379 -0.601 1.402; C -1.794 0.647 0.774; C -2.866 0.304 -0.136; H -3.822 -1.609 -0.660; H -2.860 -3.630 0.572; H -0.712 -4.728 1.141; H 0.007 -3.157 1.519; H -0.476 -3.521 -0.136; H -2.499 -4.396 2.897; H -3.520 -2.950 2.875; H -1.818 -2.827 3.331; H -0.938 -0.673 2.389; H -1.700 1.628 1.225; H -3.369 1.004 -0.788"}}, {"species": "iPrCp", "name": "isopropylcyclopentadienyl radical", "formula": "C8H11", "smiles": "CC(C)C1=CC=C[CH]1", "spin": "doublet", "⟨S²⟩_in_ωB97M-V": 0.766}], "run_times": ["search over shapes, conformers and spins, with the learned potential OrbMol-v2, 3 runs (19 to 39 atoms): 40 to 1,026 s each on 4 vCPUs (AMD EPYC).", "PBE0-D3(BJ) relaxations and vibrations, in the DFT code (39 atoms): 1,407 s on 16 vCPUs (AMD EPYC).", "single points in four functionals, with PBE0's charges and bond orders, in the DFT code (39 atoms): 707 s on 16 vCPUs (AMD EPYC).", "PBE0-D3(BJ) relaxations and vibrations, in the DFT code, 2 runs (19 to 20 atoms): 66 to 1,270 s each on 8 vCPUs (AMD EPYC).", "single points in four functionals, with PBE0's charges and bond orders, in the DFT code, 2 runs (19 to 20 atoms): 61 to 742 s each on 8 vCPUs (AMD EPYC).", "PBE0 single points without and with spin–orbit coupling, in the DFT code (39 atoms): 51 s on 16 vCPUs (AMD EPYC).", "CCSD(T) in a triple-zeta basis, and MP2 in a quadruple-zeta one, in the DFT code, 2 runs (20 to 39 atoms): 103 to 293 s each on one H200.", "PBE0 single points without and with spin–orbit coupling, in the DFT code (20 atoms): 188 s on 8 vCPUs (AMD EPYC).", "PBE0 single points without and with spin–orbit coupling, in the DFT code (19 atoms): 45 s on 4 vCPUs (AMD EPYC).", "CCSD(T) in a triple-zeta basis, and MP2 in a quadruple-zeta one, in the DFT code, in which at least one calculation stopped for want of memory (19 atoms): 153 s on 16 vCPUs (AMD EPYC).", "CCSD(T) in a triple-zeta basis, and MP2 in a quadruple-zeta one, in the DFT code (19 atoms): 523 s on 32 vCPUs (AMD EPYC).", "PBE0-D3(BJ) single points of the two unrelaxed fragments, in the DFT code (20 atoms): 26 s on 16 vCPUs (AMD EPYC)."]}